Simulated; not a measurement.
{"material": "amorphous Ga₈Te₈₀S₁₂", "family": "infrared chalcogenide glasses", "design": {"base": "Te", "second": "Ga", "second_percent": 8, "third": "S", "third_percent": 12, "fourth": null, "fourth_percent": 0}, "nominal_atomic_percent": {"Ga": 8.0, "S": 12.0, "Te": 80.0}, "method": "One cell of this glass, which learned potentials quenched from the melt and DFT then relaxed. One cell's values scatter about the glass's. The melts were cooled under a load, which was chosen to bring six trial glasses near their measured densities. So fast a quench leaves more disorder than a real glass has, and the composition may really crystallise or unmix. VASP then calculated the cells in r²SCAN+rVV10 at one k-point, without spin. A cell counts as relaxed if no force is over 0.15 eV/Å. A learned potential proposes how the ions follow a strain or a field, and directions in which it slides are pinned. That can leave one cell's modulus a fifth too high. The moduli are Voigt's averages, an upper bound. Neighbours are counted within 0.4 Å of the sum of their covalent radii but not across four-membered rings, and their means are over the atoms. The mean bond length averages each kind of bond's median. The formation energy is from the elements' crystals and molecules, whose runs had their own cutoff and k-meshes, with no correction. The electrons' responses are plain r²SCAN's. The spectrum is of independent electrons on a finer mesh, with the empty bands raised by HSE06's shift. Tauc's line is fitted where α is 100,000 to 400,000 per cm. The index is at 1550 nm, from that spectrum alone. The index leaves out the defects' absorption, below the Tauc gap or under 0.25 eV in r²SCAN. A nearly gapless cell's index can be a fifth from the others'.", "check_against_measurements": {"summary": "Against measurements on chalcogenide films and glasses, this method's mean error, and its root-mean-square error in a change, were: density 3% low and 4% (32 cases, and 1 with no value); Young's modulus 14% low and 20% (32 cases); index 7% high and 11% (18 cases); dielectric constant κ 4% high and 24% (8 cases, and 2 with no value); Tauc gap 22% low and 29% (27 cases). Over amorphous materials of all sorts, they were 1% high and 2% for 50 bond lengths, and 1% high and 13% for 53 coordination numbers. Between like materials the Tauc gap did no better than predicting no change. There were too few cases to judge dielectric constant κ. No formation energy or thermal conductivity was compared.", "properties": {"density": {"bar": "met", "least_change_taken_as_resolved": "10%"}, "Young's modulus": {"bar": "missed, with an error in a change of 20%, against a bar of 13% and 44% for predicting no change", "least_change_taken_as_resolved": "22%"}, "refractive index": {"bar": "missed, with an error in a change of 11%, against a bar of 3.5% and 22% for predicting no change", "least_change_taken_as_resolved": "13%"}, "mean bond length": {"bar": "missed, with an error in a change of 2.7% among films, against a bar of 2% and 22% for predicting no change", "least_change_taken_as_resolved": "4%"}, "mean coordination number": {"bar": "missed, with an error in a change of 13% (15% among films), against a bar of 10% and 69% for predicting no change", "least_change_taken_as_resolved": "17%"}}, "failed": {"Tauc gap, between like materials": "an error in a change of 29%, against a bar of 9% and 24% for predicting no change"}}, "caution": "Some of these results are doubtful; see the notes after them.", "atoms_in_the_cell": {"Ga": 8, "S": 12, "Te": 80}, "density_g_per_cm3": 5.435, "youngs_modulus_gpa": 22.858, "mean_coordination": 2.56, "mean_bond_length_angstrom": 2.738, "formation_energy_ev_per_atom": -0.027, "bulk_modulus_gpa": 17.391, "shear_modulus_gpa": 8.922, "failures": [], "structure_from_the_learned_potential": {"cubic_cell_side_angstrom": 14.902, "positions_angstrom": {"Ga": [[4.744, 6.533, 3.312], [14.351, 4.05, 3.492], [14.088, 6.698, 4.915], [0.339, 3.852, 0.144], [1.57, 6.822, 2.131], [2.1, 5.882, 5.576], [13.183, 6.559, 1.097], [0.365, 1.06, 2.065]], "S": [[1.247, 4.513, 2.194], [3.663, 7.128, 1.451], [1.412, 5.133, 13.498], [12.787, 5.774, 3.269], [0.058, 7.926, 0.901], [0.714, 1.657, 14.838], [12.916, 7.696, 6.512], [0.089, 4.659, 5.662], [13.148, 4.669, 14.785], [3.917, 4.955, 4.701], [13.498, 2.041, 3.169], [1.195, 7.663, 4.312]], "Te": [[13.962, 6.136, 10.673], [5.517, 12.549, 4.033], [10.485, 5.994, 13.167], [5.871, 8.486, 4.69], [14.559, 10.86, 1.957], [3.118, 13.227, 0.989], [3.851, 10.041, 13.21], [11.226, 10.682, 1.837], [11.054, 7.971, 0.366], [9.033, 1.068, 13.563], [3.684, 4.427, 13.589], [12.828, 13.683, 5.126], [0.231, 10.339, 11.508], [3.614, 13.684, 7.325], [10.706, 12.225, 14.37], [13.85, 13.576, 1.87], [4.409, 14.46, 11.557], [2.073, 8.203, 11.768], [10.501, 14.87, 1.581], [8.885, 10.58, 5.545], [9.496, 12.637, 3.586], [0.343, 14.331, 10.553], [10.675, 6.73, 6.177], [7.59, 3.747, 5.724], [4.188, 2.384, 2.397], [12.423, 4.498, 8.98], [5.642, 12.063, 14.69], [11.482, 0.19, 9.039], [5.927, 10.372, 2.386], [13.217, 9.123, 13.294], [10.572, 3.398, 10.771], [7.26, 5.935, 2.761], [7.507, 1.826, 3.576], [12.883, 12.87, 10.961], [2.263, 10.939, 8.811], [12.242, 1.91, 12.412], [13.066, 11.075, 8.035], [10.399, 12.987, 7.377], [9.961, 8.423, 4.152], [11.307, 8.161, 9.687], [1.372, 4.945, 9.748], [8.721, 2.211, 7.722], [7.46, 0.0, 0.913], [5.926, 5.941, 7.929], [5.436, 8.707, 9.314], [8.555, 8.69, 9.167], [10.257, 2.238, 3.192], [13.376, 13.515, 13.914], [7.389, 8.352, 0.071], [7.958, 10.726, 13.58], [2.452, 6.865, 7.997], [10.092, 4.106, 0.558], [13.27, 10.957, 5.221], [4.743, 0.886, 0.138], [4.69, 3.821, 9.669], [7.254, 2.518, 11.918], [2.887, 11.921, 4.82], [1.742, 11.988, 13.415], [8.872, 11.789, 9.475], [14.577, 13.871, 7.372], [8.267, 5.839, 9.413], [14.676, 1.706, 7.022], [11.622, 1.981, 6.867], [4.633, 6.508, 11.971], [3.27, 2.692, 7.58], [11.102, 9.977, 11.787], [2.324, 0.928, 3.782], [5.093, 1.017, 6.391], [3.163, 2.115, 11.665], [4.071, 9.709, 6.9], [14.092, 1.943, 10.022], [2.468, 10.65, 2.179], [7.728, 6.687, 12.727], [6.214, 12.689, 8.219], [5.215, 11.4, 10.576], [7.343, 4.091, 0.683], [6.624, 0.41, 10.069], [8.563, 14.549, 5.596], [0.251, 9.13, 8.063], [9.139, 13.659, 11.92]]}}, "structure_relaxed_by_dft": {"cubic_cell_side_angstrom": 15.047, "positions_angstrom": {"Ga": [[4.785, 6.463, 3.375], [14.493, 4.104, 3.486], [14.371, 6.815, 4.807], [0.391, 3.815, 0.103], [1.72, 6.781, 2.017], [2.16, 5.829, 5.526], [13.539, 6.62, 1.056], [0.272, 1.027, 2.115]], "S": [[1.263, 4.485, 2.175], [3.857, 6.913, 1.38], [1.66, 4.983, 13.616], [12.982, 5.885, 3.22], [0.238, 8.003, 0.865], [0.617, 1.584, 15.024], [13.362, 8.032, 6.378], [0.081, 4.745, 5.656], [13.418, 4.798, 14.785], [3.967, 4.815, 4.704], [13.633, 2.066, 3.302], [1.4, 7.64, 4.209]], "Te": [[14.518, 6.237, 10.828], [6.177, 12.471, 3.99], [10.543, 5.93, 12.864], [5.628, 8.587, 4.722], [14.485, 11.074, 2.162], [2.883, 13.064, 0.957], [3.928, 10.061, 13.278], [11.181, 10.428, 1.761], [11.443, 8.127, 0.249], [9.017, 1.076, 14.379], [3.872, 4.086, 13.672], [12.549, 13.841, 5.201], [0.17, 10.379, 11.256], [3.921, 13.912, 7.471], [10.908, 12.399, 14.401], [13.777, 13.733, 1.86], [4.342, 14.878, 11.674], [1.891, 8.312, 11.895], [10.613, 14.874, 1.55], [8.767, 10.37, 6.501], [9.059, 12.328, 4.162], [0.243, 14.317, 10.449], [11.261, 6.799, 6.568], [8.033, 4.16, 5.326], [4.032, 2.339, 2.289], [12.825, 4.649, 9.215], [5.767, 11.972, 14.689], [11.646, 0.281, 9.193], [5.806, 10.322, 2.295], [13.363, 9.028, 13.232], [10.841, 3.63, 11.166], [7.426, 5.942, 2.9], [7.671, 1.925, 3.563], [12.955, 12.86, 11.039], [2.96, 11.49, 9.279], [12.358, 1.893, 12.64], [12.732, 11.345, 8.217], [10.327, 13.29, 7.662], [9.506, 8.17, 4.99], [11.342, 8.172, 9.699], [1.654, 4.945, 9.693], [8.585, 2.236, 7.578], [7.326, 14.759, 1.176], [5.613, 6.241, 7.771], [5.392, 8.588, 9.377], [8.479, 8.721, 9.26], [10.42, 2.226, 2.998], [13.443, 13.693, 13.971], [7.411, 8.2, 14.77], [8.014, 10.672, 13.619], [2.39, 6.957, 7.903], [10.281, 4.411, 0.206], [13.069, 11.114, 5.336], [4.865, 0.757, 0.217], [5.432, 3.761, 9.278], [7.251, 2.763, 12.474], [3.079, 12.279, 5.125], [1.966, 12.062, 13.57], [9.05, 12.12, 9.969], [14.393, 14.014, 7.423], [8.328, 5.958, 8.729], [14.87, 1.707, 7.173], [11.381, 2.23, 7.174], [4.566, 6.409, 11.9], [3.45, 2.607, 7.773], [11.181, 9.992, 11.823], [2.322, 0.697, 3.694], [5.221, 1.116, 6.245], [2.848, 2.116, 11.868], [4.08, 10.066, 6.883], [14.258, 1.955, 9.999], [2.271, 10.803, 2.494], [7.247, 6.614, 12.52], [6.556, 13.017, 8.413], [5.467, 11.601, 10.64], [7.516, 4.22, 0.686], [6.637, 0.925, 10.487], [8.537, 14.903, 5.65], [0.267, 10.264, 8.379], [9.244, 13.988, 12.376]]}}, "notes_on_the_results": {"known_limit": "A later test found that the cells of amorphous Ga₈Te₈₀S₁₂ have partly unmixed. On average, Te is 99% of the atoms in a cell's richer half and 62% in the other, where a random mix would give about 87% and 73%. The means over the cells may therefore depend on their size, and needn't be a uniform film's. "}, "run_times": ["melt and quench on a learned NEP in LAMMPS, and an anneal on PET-MAD-S 1.6, 6 runs (100 atoms): 644 to 2,059 s each on 4 vCPUs (AMD EPYC, Intel Xeon).", "r²SCAN+rVV10 relaxation in VASP, 6 runs (100 atoms): 1,353 to 3,146 s each on 16 vCPUs (AMD EPYC, Intel Xeon).", "a step, with no result, 4 runs: 140 to 11,593 s each on 16 vCPUs (AMD EPYC, Intel Xeon).", "r²SCAN+rVV10 elastic constants in VASP, 6 runs (100 atoms): 1,307 to 2,895 s each on 16 vCPUs (AMD EPYC, Intel Xeon).", "HSE06 levels in VASP, 4 runs (100 atoms): 249 to 286 s each on 16 vCPUs (AMD EPYC, Intel Xeon).", "r²SCAN optical spectrum in VASP, 4 runs (100 atoms): 814 to 1,000 s each on 16 vCPUs (AMD EPYC, Intel Xeon)."]}